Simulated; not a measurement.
{"formula": "CuAu3F9", "space_group": "C222_1", "property": "Bader charges", "method": {"name": "r²SCAN, with Bader's analysis of the density", "program": "our DFT code", "known_error": "In our tests on over 100 crystals, our DFT code's and VASP's mean charges of an element differed by 0.01 e in the median, and by about 0.3 e at most, in perchlorates, where our DFT code's match a calculation with all the electrons."}, "notes": ["Sites are numbered by element in the order of the structure's list, and are given only where an element's atoms differ by 0.05 e or more.", "A Bader charge is not an oxidation state: in a salt it's usually smaller, and in an alloy it also counts how the atoms share the space.", "Our own script averages the atoms' charges, and gives any maximum of the density on a bond between two like atoms of a non-metal or metalloid to those atoms.", "The values leave out spin–orbit coupling.", "The remaining notes are on the crystal's structure and ground state.", "r²SCAN can choose the wrong magnetic order, or give one to a crystal that really has none."], "caution": "The crystal's structure or ground state is in some doubt; see the notes after the results.", "structure": {"cell": {"a": 9.136, "b": 12.258, "c": 6.788}, "sites": [["Cu", "4a", 0.2452, 0, 0], ["Au", "4a", 0.7507, 0, 0], ["Au", "8c", 0.0075, 0.2527, 0.5586], ["F", "4b", 0, 0.2811, 0.25], ["F", "8c", 0.0588, 0.1035, -0.0041], ["F", "8c", 0.0797, 0.4028, 0.5829], ["F", "8c", 0.2432, 0.1429, 0.3841], ["F", "8c", 0.2453, 0.4297, 0.2546]], "relaxed_in": "r²SCAN", "starting_structure": "a calculated one from the Alexandria database"}, "values": {"mean_charges_e": {"Cu": 1.49, "Au": 1.28, "F": -0.59}, "charges_of_unlike_sites_e": {"Au1": 1.57, "Au2": 1.14}, "mean_basin_volumes_Å3": {"Cu": 9.2, "Au": 19.2, "F": 13.6}}, "ground_state": {"method": "r²SCAN", "program": "our DFT code", "energy_above_hull_meV_per_atom": 65, "magnetic_order": "ferromagnetic", "kind_of_order_is_decided_in_this_method": false}, "notes_on_the_results": {"notes": ["The remaining notes are on the crystal's structure and ground state.", "The magnetic order is undecided, since the lowest states are too close to rank with confidence.", "Without a U, the gap in r²SCAN of a compound with moments on an open d shell can be several times too narrow."]}, "run_times": {"this_property": ["Our DFT code, r²SCAN single point with Bader charges (26 atoms, 96 k-points, spin-polarised): 70 s on 16 vCPUs (AMD EPYC)."]}}